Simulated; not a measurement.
{"material": "amorphous Ge₄₇Te₃₆Se₁₇", "family": "selector and phase-change alloys", "design": {"base": "Ge", "second": "Se", "second_percent": 17, "third": "Te", "third_percent": 36, "fourth": null, "fourth_percent": 0}, "nominal_atomic_percent": {"Ge": 47.0, "Se": 17.0, "Te": 36.0}, "method": "One cell of this glass, which learned potentials quenched from the melt and DFT then relaxed. One cell's values scatter about the glass's. The melts were cooled under a load, which was chosen to bring six trial glasses near their measured densities. So fast a quench leaves more disorder than a real glass has, and the composition may really crystallise or unmix. The cells were relaxed in r²SCAN+rVV10 at one k-point, without spin, first by VASP and then more tightly by our DFT code, which moved this cell's atoms by up to 0.96 Å. The density, the neighbours, the spectrum and HSE06's levels are our DFT code's, of the cells as it left them. The moduli, the formation energy and any dielectric constant are VASP's, of the cells as VASP had left them. A cell counts as relaxed if no force is over 0.15 eV/Å. A learned potential proposes how the ions follow a strain or a field, and directions in which it slides are pinned. That can leave one cell's modulus a fifth too high. The moduli are Voigt's averages, an upper bound. Neighbours are counted within 0.4 Å of the sum of their covalent radii but not across four-membered rings, and their means are over the atoms. The mean bond length averages each kind of bond's median. The formation energy is from the elements' crystals and molecules, whose runs had their own cutoff and k-meshes, with no correction. The electrons' responses are plain r²SCAN's. The spectrum is our DFT code's, of independent electrons on a 2×2×2 mesh, with the empty bands raised by HSE06's shift. Tauc's line is fitted where α is 100,000 to 400,000 per cm. The index is at 1550 nm, from that spectrum alone. The index leaves out the defects' absorption, below the Tauc gap or under 0.25 eV in r²SCAN. A nearly gapless cell's index can be a fifth from the others'. In plain r²SCAN this cell's gap is 0.57 eV at Γ, but 0.14 eV on the spectrum's mesh, so a gap at Γ overstates its band gap.", "check_against_measurements": {"summary": "Against measurements on chalcogenide films and glasses, this method's mean error, and its root-mean-square error in a change, were: density 3% low and 4% (32 cases, and 1 with no value); Young's modulus 14% low and 20% (32 cases); index 7% high and 11% (18 cases); dielectric constant κ 4% high and 24% (8 cases, and 2 with no value); Tauc gap 22% low and 29% (27 cases). Over amorphous materials of all sorts, they were 1% high and 2% for 50 bond lengths, and 1% high and 13% for 53 coordination numbers. Between like materials the Tauc gap did no better than predicting no change. There were too few cases to judge dielectric constant κ. No formation energy or thermal conductivity was compared. The check didn't have our DFT code's relaxation, spectra and levels, so the errors with those are untested.", "properties": {"density": {"bar": "met", "least_change_taken_as_resolved": "10%"}, "Young's modulus": {"bar": "missed, with an error in a change of 20%, against a bar of 13% and 44% for predicting no change", "least_change_taken_as_resolved": "22%"}, "refractive index": {"bar": "missed, with an error in a change of 11%, against a bar of 3.5% and 22% for predicting no change", "least_change_taken_as_resolved": "13%"}, "mean bond length": {"bar": "missed, with an error in a change of 2.7% among films, against a bar of 2% and 22% for predicting no change", "least_change_taken_as_resolved": "4%"}, "mean coordination number": {"bar": "missed, with an error in a change of 13% (15% among films), against a bar of 10% and 69% for predicting no change", "least_change_taken_as_resolved": "17%"}}, "failed": {"Tauc gap, between like materials": "an error in a change of 29%, against a bar of 9% and 24% for predicting no change"}}, "atoms_in_the_cell": {"Ge": 47, "Se": 17, "Te": 36}, "density_g_per_cm3": 5.247, "youngs_modulus_gpa": null, "mean_coordination": 2.98, "mean_bond_length_angstrom": 2.64, "formation_energy_ev_per_atom": 0.008, "refractive_index": 4.395, "tauc_gap_ev": 0.339, "bulk_modulus_gpa": null, "shear_modulus_gpa": null, "hse06_gap_between_levels_at_gamma_ev": 0.778, "failures": ["It gave no response to a field. As VASP had left it, its gap in r²SCAN is under 0.25 eV, which is too narrow for a finite field."], "structure_from_the_learned_potential": {"cubic_cell_side_angstrom": 14.324, "positions_angstrom": {"Ge": [[0.973, 10.786, 5.019], [14.041, 2.4, 11.629], [7.52, 0.004, 5.93], [1.068, 4.987, 2.996], [12.034, 12.795, 10.771], [12.753, 2.217, 0.661], [3.866, 0.769, 6.854], [2.532, 11.193, 7.094], [6.847, 13.833, 13.837], [4.347, 7.443, 1.322], [13.029, 9.619, 8.575], [5.512, 10.512, 12.294], [3.731, 8.128, 4.779], [10.015, 2.032, 12.926], [7.859, 2.309, 1.99], [3.805, 1.836, 12.287], [5.557, 1.254, 4.961], [5.869, 11.324, 5.394], [12.66, 12.962, 3.118], [7.608, 4.019, 9.648], [7.44, 7.463, 3.556], [5.852, 1.312, 0.971], [1.606, 6.717, 4.938], [8.291, 5.621, 14.176], [7.748, 2.875, 11.931], [1.371, 2.555, 9.656], [10.337, 9.793, 1.166], [0.547, 9.133, 1.902], [1.888, 2.307, 0.881], [4.595, 4.204, 8.663], [9.73, 9.31, 5.57], [13.228, 9.5, 13.174], [10.908, 13.86, 6.908], [9.505, 3.662, 0.729], [10.645, 2.541, 4.647], [2.492, 9.25, 11.738], [0.552, 12.962, 8.206], [7.684, 5.868, 6.534], [9.74, 11.556, 7.0], [9.613, 0.95, 3.01], [0.285, 6.787, 7.149], [11.919, 5.798, 12.925], [1.276, 2.836, 7.123], [8.765, 12.433, 12.82], [10.374, 7.137, 8.975], [1.457, 7.205, 10.558], [1.433, 13.275, 12.203]], "Se": [[0.034, 8.566, 4.381], [6.064, 5.882, 9.5], [6.218, 2.492, 8.364], [7.745, 9.754, 4.07], [9.231, 1.267, 7.056], [9.19, 6.235, 4.491], [2.852, 0.386, 14.168], [3.858, 10.895, 10.596], [3.768, 12.842, 5.775], [0.712, 12.369, 3.16], [0.146, 1.511, 2.256], [7.693, 10.691, 11.454], [1.438, 8.454, 8.422], [5.372, 6.427, 4.286], [3.012, 4.157, 10.428], [13.599, 0.224, 12.497], [1.681, 0.995, 5.768]], "Te": [[11.535, 10.658, 3.466], [13.249, 11.472, 6.555], [1.628, 6.819, 1.056], [1.355, 10.486, 13.791], [8.223, 8.313, 7.732], [0.242, 11.397, 10.382], [9.482, 6.672, 12.092], [9.569, 14.139, 10.984], [11.546, 4.065, 2.352], [7.545, 7.859, 0.989], [13.132, 7.707, 11.191], [5.089, 14.056, 2.917], [12.565, 0.542, 5.036], [3.306, 4.444, 6.414], [10.59, 10.741, 9.379], [7.225, 12.326, 7.671], [3.431, 3.704, 2.406], [12.408, 7.988, 0.897], [8.804, 13.052, 4.057], [12.049, 7.625, 6.771], [11.632, 3.448, 11.201], [5.081, 11.967, 0.027], [9.675, 4.608, 8.078], [4.631, 8.084, 12.909], [11.198, 14.246, 1.172], [13.812, 5.073, 9.021], [12.631, 0.297, 8.805], [13.224, 3.727, 6.598], [3.775, 9.771, 2.746], [7.096, 3.283, 4.306], [0.796, 3.985, 13.42], [4.643, 9.369, 6.902], [6.14, 4.374, 13.358], [2.737, 0.334, 10.153], [6.217, 0.674, 11.489], [11.254, 11.281, 13.337]]}}, "structure_relaxed_by_dft": {"cubic_cell_side_angstrom": 14.356, "positions_angstrom": {"Ge": [[1.167, 11.09, 5.102], [14.006, 2.403, 11.726], [7.568, 14.227, 5.811], [0.903, 5.391, 2.845], [11.93, 12.554, 10.583], [12.743, 2.204, 0.62], [3.96, 1.174, 6.938], [2.601, 11.289, 7.338], [7.367, 13.648, 13.989], [4.373, 7.382, 1.156], [13.174, 9.471, 8.511], [5.498, 10.546, 12.294], [3.832, 8.176, 4.674], [10.122, 2.104, 13.214], [7.945, 2.277, 1.94], [4.136, 1.809, 11.805], [5.616, 1.262, 4.958], [5.769, 11.48, 5.448], [12.656, 12.829, 3.243], [7.731, 4.036, 9.798], [7.365, 7.485, 3.535], [6.022, 1.2, 0.789], [1.659, 6.972, 4.79], [8.166, 5.601, 14.152], [7.941, 2.794, 12.038], [1.286, 2.526, 9.771], [9.845, 10.141, 1.04], [1.446, 9.603, 1.902], [1.83, 2.73, 0.693], [4.624, 4.194, 8.925], [9.758, 9.03, 5.444], [13.098, 8.847, 14.113], [10.96, 13.846, 6.848], [9.561, 3.748, 0.753], [10.676, 2.458, 4.695], [2.218, 9.593, 12.006], [0.466, 13.012, 8.217], [7.694, 5.83, 6.549], [9.936, 11.475, 6.714], [9.713, 0.907, 2.956], [0.477, 6.677, 7.237], [11.598, 5.657, 12.984], [1.217, 2.829, 7.247], [8.904, 12.078, 12.64], [10.601, 7.022, 8.832], [1.295, 7.348, 10.923], [1.482, 13.401, 12.188]], "Se": [[0.364, 8.916, 4.136], [6.126, 5.863, 9.704], [6.21, 2.466, 8.607], [7.624, 9.741, 4.1], [9.244, 1.183, 6.939], [9.178, 6.294, 4.452], [2.887, 0.96, 13.797], [3.809, 10.913, 10.622], [4.281, 13.02, 7.005], [0.788, 12.622, 3.253], [0.285, 1.576, 2.043], [7.67, 10.346, 11.42], [1.53, 8.359, 8.659], [5.375, 6.383, 4.277], [2.987, 4.023, 10.76], [13.684, 0.218, 12.566], [1.73, 0.985, 5.903]], "Te": [[11.768, 10.328, 2.93], [13.323, 11.38, 6.535], [1.053, 7.227, 0.769], [1.381, 11.212, 14.071], [8.349, 8.244, 7.741], [0.107, 11.498, 10.466], [9.214, 6.465, 11.907], [9.592, 13.969, 10.922], [11.609, 3.991, 2.396], [7.158, 7.822, 0.929], [12.932, 7.706, 11.589], [4.757, 0.061, 2.837], [12.636, 0.521, 5.044], [3.228, 4.558, 6.754], [10.676, 10.607, 9.163], [7.483, 12.194, 7.533], [3.282, 4.226, 2.244], [11.115, 7.674, 1.227], [8.738, 13.017, 3.813], [12.243, 7.6, 6.626], [11.559, 3.381, 11.261], [5.267, 12.118, 14.31], [9.688, 4.529, 8.023], [4.442, 8.193, 12.878], [11.415, 14.18, 1.231], [13.731, 5.117, 9.2], [12.566, 0.223, 8.824], [13.168, 3.677, 6.84], [4.083, 9.809, 2.6], [7.163, 3.276, 4.241], [0.538, 4.288, 13.352], [4.649, 9.403, 6.851], [6.096, 4.087, 13.412], [2.692, 0.276, 9.976], [6.779, 0.401, 11.519], [11.285, 11.087, 13.228]]}}, "structure_as_vasp_had_left_it": {"cubic_cell_side_angstrom": 14.38, "positions_angstrom": {"Ge": [[1.052, 10.889, 5.113], [14.108, 2.415, 11.681], [7.554, 14.357, 5.939], [1.023, 5.154, 2.908], [12.036, 12.829, 10.74], [12.766, 2.327, 0.665], [3.893, 0.982, 6.981], [2.596, 11.238, 7.269], [7.07, 13.831, 13.946], [4.245, 7.286, 1.187], [13.121, 9.61, 8.554], [5.596, 10.505, 12.337], [3.787, 8.126, 4.75], [10.055, 2.058, 13.114], [7.954, 2.373, 1.974], [3.883, 1.811, 12.379], [5.609, 1.347, 5.05], [5.883, 11.437, 5.45], [12.734, 13.018, 3.139], [7.716, 4.018, 9.744], [7.399, 7.483, 3.525], [6.004, 1.248, 0.975], [1.625, 6.821, 4.861], [8.173, 5.641, 14.208], [7.794, 2.803, 12.017], [1.396, 2.587, 9.733], [10.094, 10.15, 1.088], [1.162, 9.41, 2.014], [1.878, 2.352, 0.877], [4.648, 4.234, 8.75], [9.707, 9.149, 5.543], [13.109, 9.309, 13.526], [10.978, 13.882, 6.912], [9.567, 3.773, 0.692], [10.627, 2.527, 4.723], [2.443, 9.286, 11.77], [0.543, 13.053, 8.236], [7.716, 5.894, 6.596], [9.828, 11.537, 6.906], [9.655, 0.927, 3.031], [0.352, 6.757, 7.164], [11.737, 5.833, 13.038], [1.247, 2.88, 7.21], [8.903, 12.348, 12.749], [10.634, 7.099, 8.832], [1.313, 7.189, 10.665], [1.47, 13.301, 12.215]], "Se": [[0.148, 8.679, 4.258], [6.159, 5.887, 9.58], [6.256, 2.5, 8.474], [7.639, 9.754, 4.108], [9.294, 1.232, 7.041], [9.215, 6.346, 4.494], [2.863, 0.409, 14.244], [3.954, 10.818, 10.598], [3.904, 12.973, 6.132], [0.784, 12.521, 3.277], [0.115, 1.593, 2.255], [7.776, 10.549, 11.467], [1.58, 8.334, 8.517], [5.383, 6.386, 4.26], [3.041, 4.198, 10.502], [13.734, 0.235, 12.555], [1.668, 1.0, 5.899]], "Te": [[11.703, 10.667, 3.278], [13.304, 11.496, 6.566], [1.42, 6.982, 0.895], [1.176, 10.553, 13.817], [8.333, 8.314, 7.812], [0.212, 11.464, 10.397], [9.302, 6.485, 11.992], [9.611, 14.153, 10.971], [11.551, 4.096, 2.416], [7.461, 7.916, 0.96], [12.985, 7.794, 11.357], [5.012, 14.275, 2.963], [12.601, 0.557, 5.038], [3.333, 4.448, 6.513], [10.711, 10.765, 9.328], [7.326, 12.339, 7.673], [3.374, 3.868, 2.393], [11.792, 7.929, 1.0], [8.726, 13.077, 3.969], [12.208, 7.692, 6.574], [11.65, 3.451, 11.326], [5.18, 12.036, 14.352], [9.739, 4.587, 8.05], [4.623, 8.092, 12.909], [11.307, 14.328, 1.204], [13.709, 5.162, 9.093], [12.669, 0.303, 8.814], [13.215, 3.717, 6.714], [3.866, 9.735, 2.647], [7.197, 3.342, 4.289], [0.836, 4.018, 13.458], [4.703, 9.388, 6.866], [6.064, 4.237, 13.401], [2.739, 0.351, 10.2], [6.281, 0.553, 11.609], [11.497, 11.43, 13.424]]}}, "notes_on_the_results": {"why_null": "Values of youngs_modulus_gpa, bulk_modulus_gpa and shear_modulus_gpa that aren't known to be sound are left out."}, "run_times": ["melt and quench on a learned NEP in LAMMPS, and an anneal on PET-MAD-S 1.6, 6 runs (100 atoms): 724 to 903 s each on 4 vCPUs (Intel Xeon).", "r²SCAN+rVV10 relaxation in our DFT code, 6 runs (100 atoms): 58 to 339 s each on 8 vCPUs (AMD EPYC, Intel Xeon).", "r²SCAN optical spectrum and HSE06 levels in our DFT code, 6 runs (100 atoms): 104 to 175 s each on 16 vCPUs (AMD EPYC)."]}